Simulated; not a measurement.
{"formula": "BaFeSn3", "space_group": "I4mm", "property": "Mössbauer parameters", "of": {"nucleus": "119Sn"}, "method": {"name": "r²SCAN", "program": "dft", "known_error": "In our tests its isomer shifts missed 27 measured ones by 0.12 mm/s on average, and its splittings were typically a quarter off, and too large for tin(II)."}, "notes": ["The parameters are for atoms at rest. Velocities are for the γ ray of 23.87 keV. The splitting has the sign of eQVzz, for the excited level's tabulated quadrupole moment Q of −132 mb (Stone, IAEA, INDC(NDS)-0833, 2021). A site's number counts its element's sites in the structure's order.", "The hyperfine field rests on the calculated magnetic order, leaves out its orbital and dipolar parts, and isn't given as a value. At Sb in Pd₂MnSb it was 15% too large (Phys. Rev. C 13, OSTI 7362589).", "The isomer shift is against CaSnO₃ or SnO₂, from the density at the nucleus by a straight line that is fitted to the measured shifts of 27 sites. How well it ranks similar crystals hasn't been tested.", "Spin–orbit coupling is left out, which can move the gradients at and beside Sn. In our tests it moved some heavy elements' by next to nothing, and Bi's in Bi₂Se₃ by over half.", "The gradients are those of the magnetic state, whose order, uneven filling of the orbitals or slight distortion can give a site a gradient or an asymmetry that the structure's symmetry forbids.", "The remaining notes are on the crystal's structure and ground state.", "r²SCAN puts the magnetic metals Cr, Fe and Co too low in energy beside many of their compounds, so one that has been made can seem unstable, most of all where that element is among its competing phases. r²SCAN puts grey tin, the reference for Sn, about 0.1 eV per atom too far below white tin, the metal (against the real difference in Mehl et al., arXiv:2010.07168). So a metal's formation energy can be about 0.1 eV too high for each Sn atom, as our fit to measured intermetallics also finds, with a wide scatter. That changes its energy above the hull only where elemental Sn is a competing phase.", "r²SCAN can give a metal moments that are too large, or that the real one lacks, and can choose the wrong order."], "values": {"sites": {"Sn1": {"isomer_shift_mm_per_s": 2.2, "quadrupole_splitting_mm_per_s": 0.65, "Vzz_1e21_V_per_m2": -7.82, "asymmetry": 0, "Vzz_axis": "along c (towards a neighbouring Fe)", "contact_hyperfine_field_T": null}, "Sn2": {"isomer_shift_mm_per_s": 2.21, "quadrupole_splitting_mm_per_s": -1.87, "Vzz_1e21_V_per_m2": 22.5, "asymmetry": 0.1, "Vzz_axis": "at right angles to c", "contact_hyperfine_field_T": null}}, "mean_isomer_shift_mm_per_s": 2.21}, "structure": {"cell": {"a": 4.929, "c": 11.134}, "sites": [["Ba", "2a", 0, 0, 0], ["Fe", "2a", 0, 0, 0.3427], ["Sn", "2a", 0, 0, 0.5778], ["Sn", "4b", 0, 0.5, 0.2476]], "relaxed_in": "r²SCAN", "starting_structure": "a calculated one from the Alexandria database"}, "ground_state": {"method": "r²SCAN", "program": "dft", "energy_above_hull_meV_per_atom": 161, "magnetic_order": "antiferromagnetic"}, "notes_on_the_results": {"notes": ["At Sn1 the calculation gives a contact hyperfine field of size 21.8 T.", "At Sn2 the calculation gives a contact hyperfine field of size 12.1 T.", "By Löwdin's projections, Sn1's valence shell holds 1.45 s and 2.69 p electrons, of which the p orbital along the axis of Vzz holds 0.95 electrons, and the two across it 0.87 each on average; Sn2's valence shell holds 1.50 s and 2.75 p electrons, of which the p orbital along the axis of Vzz holds 0.73 electrons, and the two across it 1.01 each on average. These counts move charge from anions to cations, so they compare only between sites with like neighbours, and to about 0.03 electron. In our tests such counts followed large changes of a gradient, but not always those of about 10%. In a few test crystals an s electron was worth about +3.6 mm/s of shift, and a p electron −0.4."]}, "run_times": {"this_property": ["r²SCAN single point with electric field gradients, 2 runs (10 atoms, spin-polarised): 15 s (648 k-points) and 27 s (1,440 k-points) on 16 vCPUs (AMD EPYC).", "r²SCAN single point (10 atoms, 294 k-points, spin-polarised): 44 s on 4 vCPUs (AMD EPYC).", "Together these used 14 vCPU-minutes."]}}